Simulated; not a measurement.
{"formula": "In3SbO7", "space_group": "Cmcm", "property": "elastic stiffness", "method": {"name": "r²SCAN, from the stresses under strains of about 1% with the atoms relaxed, at 0 K", "program": "dft", "known_error": "In our tests of r²SCAN on semiconductors and insulators without moments, the bulk modulus was typically 6% from the measured one (167 crystals), and the shear modulus 4%, mostly too high (57)."}, "notes": ["The constants are the independent ones, in Voigt's notation, with x along a and y in the plane of a and b.", "The first three moduli are a polycrystal's, as Hill's means of Reuss's and Voigt's bounds, and they give the sound speeds and the Debye temperature. The hydrostatic bulk modulus is a single crystal's, in the limit of zero pressure. The minimum conductivity is Cahill's estimate of what vibrations alone would carry in the same solid fully disordered, at high temperature, and isn't the crystal's.", "An elastically stable crystal can still have unstable vibrations.", "The values leave out spin–orbit coupling.", "The remaining notes are on the crystal's structure and ground state.", "The gap of an oxide of Zn, Cd, In or tetravalent Sn in r²SCAN is often half the real one."], "values": {"bulk_modulus_GPa": 181, "shear_modulus_GPa": 74.8, "young_modulus_GPa": 197, "poisson_ratio": 0.32, "elastically_stable": true, "elastic_constants_GPa": {"C11": 246, "C12": 104, "C13": 156, "C22": 332, "C23": 112, "C33": 323, "C44": 60.9, "C55": 111, "C66": 48.0}, "density_g_per_cm3": 7.17, "hydrostatic_bulk_modulus_GPa": 180, "bulk_modulus_bounds_GPa": [180, 183], "shear_modulus_bounds_GPa": [70.2, 79.3], "universal_anisotropy_index": 0.67, "bulk_over_shear_modulus": 2.42, "young_moduli_along_x_y_z_GPa": [162, 279, 217], "linear_compressibilities_along_x_y_z_per_TPa": [2.5, 1.8, 1.27], "longitudinal_sound_speed_km_per_s": 6.26, "transverse_sound_speed_km_per_s": 3.23, "mean_sound_speed_km_per_s": 3.62, "debye_temperature_K": 468, "minimum_lattice_thermal_conductivity_W_per_m_K": 1.3}, "structure": {"cell": {"a": 7.22, "b": 10.211, "c": 7.266}, "sites": [["In", "4a", 0, 0, 0], ["In", "8g", 0.2377, 0.2635, 0.25], ["Sb", "4b", 0, 0.5, 0], ["O", "4c", 0, 0.1399, 0.25], ["O", "4c", 0, 0.4317, 0.25], ["O", "4c", 0, 0.8709, 0.25], ["O", "16h", 0.2011, 0.3724, 0.5285]], "relaxed_in": "r²SCAN", "starting_structure": "a calculated one from the Alexandria database"}, "ground_state": {"method": "r²SCAN", "program": "dft", "energy_above_hull_meV_per_atom": 52, "magnetic_order": "none"}, "run_times": {"this_property": ["r²SCAN relaxation in a fixed cell for the elastic constants, 7 runs (22 atoms, 72 k-points): from 10 s to 32 s (both of those: 4 steps) on 16 vCPUs, summing to 2.4 min."]}}